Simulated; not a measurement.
{"formula": "Ag2P3", "space_group": "C2/m", "property": "point defect", "of": {"defect": "Si on P's site", "site": ["P", "4i", 0.32, 0, 0.0256]}, "method": {"name": "r²SCAN supercell at one k-point, searched from several starting structures in PBEsol, corrected for its size, and set against HSE06's band edges", "program": "VASP 6.6.1, with our DFT code for the band edges and the permittivity, and pydefect 0.10.1 for the correction", "known_error": "Twenty-four acceptors' levels were 0.26 eV from measured ones on average, and mostly too deep; formation energies were 0.5 eV off for Schottky and Frenkel pairs, nearly all in halides, and a like calculation of neutral oxygen vacancies was 0.8 eV off."}, "notes": ["Charges from +1 to −1 were calculated, in a supercell of 50 atoms whose images lie 9.8 Å apart. There, at one mean-value k-point, away from Γ, VASP relaxed nine defect structures with PBEsol, and then, with r²SCAN, the best at each charge that the defect held. A relaxation stops, often at its first step in the second functional, once it is predicted to gain under 4 meV more in the first or 8 meV in the second, and that gain is counted. One that runs out of steps may have up to 50 meV left. The size correction (after Kumagai and Oba) uses a static permittivity of 13.4 to 17.9 by axis. Of two sites it is on the one that is lowest at a charge of −1, by 0.28 eV in PBEsol. Its other charges were started only there, and on another site its levels may differ.", "Only the nearest neighbours are listed, so longer bonds may be left out."], "values": {"host_band_gap_eV": 1.02, "stable_charges": [0, -1], "transition_levels": [{"charges": "0/-1", "above_valence_band_eV": 0.03, "below_conduction_band_eV": 0.99, "kind": "shallow acceptor"}], "formation_energy_with_fermi_level_at_valence_band_top_eV": {"0": 1.34, "-1": 1.37}, "formation_energy_with_fermi_level_in_mid_gap_eV": 0.86, "growth_for_these_energies": {"favours_the_defect": "most", "chemical_potentials_from_elements_at_0_K_eV": {"Si": -0.43, "P": -0.08}, "in_equilibrium_with": ["the phases into which the crystal would decompose, in its place", "elemental Ag", "solid Ag₃P₁₁ from the Materials Project", "solid Ag₂SiP₂ from the Materials Project"]}}, "structure": {"cell": {"a": 5.984, "b": 14.839, "c": 4.681, "beta": 109.64}, "sites": [["Ag", "4e", 0.25, 0.25, 0], ["Ag", "4h", 0, 0.1007, 0.5], ["P", "4i", 0.32, 0, 0.0256], ["P", "8j", 0.1698, 0.3814, 0.6846]], "relaxed_in": "r²SCAN", "starting_structure": "a calculated one, made by putting other elements into a structure from the Materials Project or the Crystallography Open Database and relaxing it with the learned potential PET-OMat"}, "ground_state": {"method": "r²SCAN", "program": "our DFT code", "energy_above_hull_meV_per_atom": 14, "magnetic_order": "none"}, "notes_on_the_results": {"notes": ["Aligned by the mean electrostatic potential, HSE06's valence-band top lies 0.35 eV below r²SCAN's, and its conduction-band bottom 0.06 eV above r²SCAN's, whose gap is 0.61 eV with the supercell's settings. Unless it is said below, a deep level stays put while those edges move, so its depth changes by that edge's shift.", "The level (0/−1) is shallow: no deeper state of its hole was found by a search that began in PBEsol, and a hydrogen-like model with a calculated band mass of 0.53 free-electron masses binds it by roughly 0.032 eV.", "At a charge of −1, it has 3 P at 2.26 to 2.30 Å and 2 Ag at 2.70 to 2.73 Å, where P had 3 P at 2.21 to 2.25 Å.", "These energies put the crystal 14 meV per atom above its competing phases of other formulas, which is within the functional's error, so it is taken as level with them, which narrows the chemical potentials' range or fixes them.", "The remaining notes are on the crystal's structure and ground state.", "At its size, the gap in r²SCAN is typically 20 to 40% too narrow, by our tests, and can be under half the real one."]}, "run_times": {"this_property": ["Our DFT code, r²SCAN single point (10 atoms, 48 k-points): 8 s on 4 vCPUs (Intel Xeon Platinum 8488C).", "Our DFT code, HSE06 single point with band energies (10 atoms, 81 k-points, bands at 8 k-points): 2.7 min on 16 vCPUs (Intel Xeon).", "Our DFT code, r²SCAN single point with band energies (10 atoms, 108 k-points, bands at 4 k-points): 3 s on one H100 GPU.", "Our DFT code, r²SCAN DFPT Γ-point phonons, permittivity and Born charges with their ground state (10 atoms, 135 k-points, further k-points of its own for the field's response): 67 s on 16 vCPUs (AMD EPYC).", "pydefect, finite-size charge corrections, 8 runs: 2 to 3 s each on 4 vCPUs (AMD EPYC), summing to 22 s.", "Its runs, timed or not, include those on the perfect crystal, and any on an element, but not those behind its hull of competing phases."]}}